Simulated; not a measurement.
{"formula": "Pb2P2O7", "space_group": "P-1", "property": "spin–orbit splittings at the band edges", "method": {"name": "r²SCAN with spin–orbit coupling", "program": "dft", "known_error": "In our tests on 11 semiconductors with no atom heavier than tellurium, r²SCAN's split-off energies were typically 5% under the measured ones (in Carrier and Wei, arXiv:cond-mat/0403409), while its gaps are usually too narrow, and its spin splittings have had only one test against measurement (Sakano et al., arXiv:1205.3005)."}, "notes": ["The bands, and so the gap, were made self-consistent with spin–orbit coupling, with no atom moved.", "The crystal has an inversion, which with time reversal keeps every level twofold, so no band's spins are split.", "Coordinates of k are in the reciprocal axes of the conventional cell.", "The remaining notes are on the crystal's structure and ground state.", "The gap in r²SCAN is typically 20 to 30% too narrow, by our tests.", "With spin–orbit coupling a gap in r²SCAN is usually too narrow, so it needn't be nearer the real one than the gap without."], "caution": "The crystal's structure or ground state is in some doubt; see the notes after the results.", "structure": {"cell": {"a": 6.973, "b": 6.999, "c": 12.829, "alpha": 83.16, "beta": 89.39, "gamma": 89.67}, "sites": [["Pb", "2i", 0.091, 0.31, 0.1453], ["Pb", "2i", 0.2467, 0.702, 0.3504], ["Pb", "2i", 0.3252, 0.2885, 0.8589], ["Pb", "2i", 0.3496, 0.8757, 0.6328], ["P", "2i", 0.1677, 0.8013, 0.0855], ["P", "2i", 0.1844, 0.1987, 0.4102], ["P", "2i", 0.2321, 0.3956, 0.5984], ["P", "2i", 0.4208, 0.7912, 0.8997], ["O", "2i", 0.008, 0.6819, 0.0434], ["O", "2i", 0.0102, 0.1336, 0.3558], ["O", "2i", 0.0879, 0.9663, 0.1379], ["O", "2i", 0.089, 0.4199, 0.6858], ["O", "2i", 0.1097, 0.2871, 0.5149], ["O", "2i", 0.2937, 0.8935, 0.9852], ["O", "2i", 0.2914, 0.6443, 0.8566], ["O", "2i", 0.2999, 0.3544, 0.3437], ["O", "2i", 0.3039, 0.6685, 0.154], ["O", "2i", 0.3013, 0.5835, 0.5387], ["O", "2i", 0.3173, 0.0297, 0.4489], ["O", "2i", 0.3947, 0.2599, 0.6383], ["O", "2i", 0.4039, 0.2989, 0.0433], ["O", "2i", 0.4703, 0.9571, 0.8175]], "relaxed_in": "r²SCAN", "starting_structure": "a measured one from the Crystallography Open Database"}, "values": {"r²SCAN_gap_without_the_coupling_eV": 4.3, "r²SCAN_gap_with_the_coupling_eV": 3.93, "valence_top_at": "near k = (0.38, 0.08, 0)", "conduction_bottom_at": "zone-boundary point k = (0.5, 0.5, 0.5)", "valence_spin_splitting_meV": 0, "valence_spin_splitting_coefficient_α_eV_Å": 0, "conduction_spin_splitting_meV": 0, "conduction_spin_splitting_coefficient_α_eV_Å": 0}, "ground_state": {"method": "r²SCAN", "program": "dft", "energy_above_hull_meV_per_atom": 0, "magnetic_order": "none"}, "notes_on_the_results": {"notes": ["Without the coupling, neither edge is a threefold level that lies clear of the other bands, so no split-off energy is given.", "The remaining notes are on the crystal's structure and ground state.", "The ground state's band edges weren't searched for again with spin–orbit coupling, so its gap with that may be too wide."]}, "run_times": {"this_property": ["r²SCAN+SOC single point with band energies (44 atoms, 16 k-points, with a search for the band edges over many further k-points): 39 s on 16 vCPUs (AMD EPYC)."]}}